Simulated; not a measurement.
{"formula": "NaB3H8", "space_group": "Pmmn", "property": "spin–orbit splittings at the band edges", "method": {"name": "r²SCAN with spin–orbit coupling", "program": "dft", "known_error": "In our tests on 11 semiconductors with no atom heavier than tellurium, r²SCAN's split-off energies were typically 5% under the measured ones (in Carrier and Wei, arXiv:cond-mat/0403409), while its gaps are usually too narrow, and its spin splittings have had only one test against measurement (Sakano et al., arXiv:1205.3005)."}, "notes": ["The bands, and so the gap, were made self-consistent with spin–orbit coupling, with no atom moved.", "The crystal has an inversion, which with time reversal keeps every level twofold, so no band's spins are split.", "The remaining notes are on the crystal's structure and ground state.", "The gap in r²SCAN+rVV10 is typically 20 to 30% too narrow, by our tests."], "structure": {"origin_choice": 2, "cell": {"a": 4.572, "b": 7.515, "c": 5.896}, "sites": [["Na", "2a", 0.25, 0.25, 0.0505], ["B", "2b", 0.25, 0.75, 0.5152], ["B", "4e", 0.25, 0.6317, 0.2528], ["H", "4e", 0.25, 0.5668, 0.4507], ["H", "4f", 0.5267, 0.25, 0.3783], ["H", "8g", 0.0278, 0.5673, 0.1789]], "relaxed_in": "r²SCAN+rVV10", "starting_structure": "a calculated one from the Materials Project"}, "values": {"r²SCAN_gap_without_the_coupling_eV": 5.32, "r²SCAN_gap_with_the_coupling_eV": 5.32, "valence_top_at": "Γ", "conduction_bottom_at": "Γ", "valence_spin_splitting_meV": 0, "valence_spin_splitting_coefficient_α_eV_Å": 0, "conduction_spin_splitting_meV": 0, "conduction_spin_splitting_coefficient_α_eV_Å": 0}, "ground_state": {"method": "r²SCAN+rVV10", "program": "dft", "energy_above_hull_meV_per_atom": 62, "magnetic_order": "none"}, "notes_on_the_results": {"notes": ["Without the coupling, neither edge is a threefold level that lies clear of the other bands, so no split-off energy is given.", "The remaining notes are on the crystal's structure and ground state.", "Another structure of this formula, a measured one (COD 4337144) in space group Pmn2_1, lies 6 meV per atom below the crystal."]}, "run_times": {"this_property": ["r²SCAN single point, 2 runs (24 atoms): 5 s (54 k-points) and 10 s (200 k-points) on 4 vCPUs (AMD EPYC).", "r²SCAN single point with band energies (24 atoms, 54 k-points, bands at 72 k-points): 6 s on 16 vCPUs (AMD EPYC).", "r²SCAN single point with band energies, 2 runs (24 atoms, 54 k-points): 7 s (bands at 21 k-points) and 7 s (bands at 10 k-points) on 4 vCPUs (AMD EPYC).", "r²SCAN+SOC single point with band energies (24 atoms, 54 k-points, with a search for the band edges over many further k-points): 7 s on 16 vCPUs (AMD EPYC).", "Together these used 5.4 vCPU-minutes."]}}